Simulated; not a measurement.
{"formula": "Cs6Au3H2Cl", "space_group": "C2/m", "property": "Bader charges", "method": {"name": "r²SCAN+rVV10, with Bader's analysis of the density", "program": "our DFT code", "known_error": "In our tests on over 100 crystals, our DFT code's and VASP's mean charges of an element differed by 0.01 e in the median, and by about 0.3 e at most, in perchlorates, where our DFT code's match a calculation with all the electrons."}, "notes": ["A Bader charge is not an oxidation state: in a salt it's usually smaller, and in an alloy it also counts how the atoms share the space.", "Our own script averages the atoms' charges, and gives any maximum of the density on a bond between two like atoms of a non-metal or metalloid to those atoms.", "The values leave out spin–orbit coupling.", "The remaining notes are on the crystal's structure and ground state.", "In our tests on compounds of Rh, Ir, Pd, Pt or Au with oxygen or a halogen, the gap in r²SCAN+rVV10 was typically 30 to 50% narrower than HSE06's, which may itself be too wide."], "values": {"mean_charges_e": {"Cs": 0.78, "Au": -0.78, "H": -0.76, "Cl": -0.85}, "mean_basin_volumes_Å3": {"Cs": 40.9, "Au": 49.1, "H": 22.6, "Cl": 37.8}}, "structure": {"cell": {"a": 21.196, "b": 4.805, "c": 9.763, "beta": 105.16}, "sites": [["Cs", "4i", 0.167, 0, 0.6023], ["Cs", "4i", 0.1739, 0, 0.0622], ["Cs", "4i", 0.4869, 0, 0.2491], ["Au", "2a", 0, 0, 0], ["Au", "4i", 0.3395, 0, 0.675], ["H", "4i", 0.3292, 0, 0.1647], ["Cl", "2c", 0, 0, 0.5]], "relaxed_in": "r²SCAN+rVV10", "starting_structure": "a calculated one from the Alexandria database"}, "ground_state": {"method": "r²SCAN+rVV10", "program": "our DFT code", "energy_above_hull_meV_per_atom": 75, "magnetic_order": "none"}, "run_times": {"this_property": ["Our DFT code, r²SCAN+rVV10 single point with Bader charges (12 atoms, 96 k-points): 19 s on 16 vCPUs (Intel Xeon)."]}}